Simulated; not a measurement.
{"material": "amorphous Si₇₃Al₂₇ oxynitride with 21% N", "nominal_atomic_percent": {"Al": 10.05, "N": 13.19, "O": 49.61, "Si": 27.16}, "how_its_cells_were_made": "The learned potential PET-MAD-S 1.6 cooled 6 melts of about 100 atoms (starting temperature 3700 to 4500 K) at 82 to 98 K/ps, with its pressure corrected to DFT's, to 45% of their starting temperature, and then to 300 K in a few ps. VASP, in r²SCAN+rVV10 without spin, then relaxed each glass's atoms and volume at 0 K. Springs kept the hot anions from pairing. So fast a quench leaves more disorder than a real glass has, and the composition may really crystallise or unmix.", "cell": "Number 1 of 6. One cell's values scatter about the glass's.", "atoms_in_the_cell": {"Al": 10, "N": 14, "O": 50, "Si": 28}, "structure": {"method": "A learned potential's quench, last relaxed in r²SCAN+rVV10 by our DFT code.", "cubic_cell_side_angstrom": 10.877, "positions_angstrom": {"Al": [[8.83, 1.46, 2.98], [6.06, 9.82, 5.08], [6.14, 3.31, 2.9], [9.09, 10.53, 9.75], [9.69, 4.74, 10.65], [0.01, 0.75, 0.87], [6.12, 5.82, 0.63], [0.65, 6.26, 8.77], [3.32, 7.88, 3.98], [4.06, 5.57, 2.12]], "N": [[3.83, 10.43, 7.28], [6.02, 5.39, 7.25], [10.11, 5.16, 8.89], [6.99, 6.63, 1.98], [2.28, 5.24, 2.05], [6.72, 8.8, 3.67], [9.4, 2.4, 4.42], [7.03, 10.01, 6.72], [8.8, 4.62, 6.03], [2.17, 6.59, 4.59], [0.24, 4.55, 4.02], [1.9, 8.68, 6.27], [10.54, 6.87, 5.7], [6.79, 3.8, 4.62]], "O": [[10.35, 2.07, 2.18], [10.68, 10.06, 10.5], [8.51, 10.72, 2.88], [7.55, 2.37, 2.1], [1.18, 0.55, 6.89], [0.29, 4.11, 0.47], [7.66, 1.85, 6.31], [4.77, 2.29, 2.83], [9.38, 6.07, 0.81], [1.63, 6.12, 7.35], [5.39, 3.43, 9.11], [8.39, 7.73, 7.03], [8.47, 3.52, 10.84], [1.88, 5.92, 10.27], [2.44, 8.38, 10.61], [2.37, 8.74, 2.87], [9.14, 8.87, 4.63], [4.29, 9.1, 4.96], [4.62, 6.88, 3.23], [7.89, 3.73, 8.26], [6.05, 1.07, 8.26], [10.35, 9.51, 6.65], [9.05, 8.3, 2.14], [4.2, 7.51, 6.71], [4.33, 6.5, 0.59], [5.76, 0.47, 4.38], [6.55, 6.48, 4.87], [0.37, 7.94, 9.11], [4.0, 1.38, 10.0], [3.65, 1.74, 5.16], [1.73, 3.14, 6.29], [6.67, 5.52, 9.91], [3.25, 0.23, 3.1], [0.83, 10.6, 1.94], [1.31, 1.51, 0.0], [6.52, 1.65, 10.75], [10.38, 2.81, 7.57], [2.82, 3.63, 10.72], [9.04, 0.91, 0.28], [1.82, 10.28, 9.13], [4.04, 6.6, 9.01], [2.15, 1.9, 8.49], [9.0, 6.05, 3.55], [6.14, 7.92, 8.35], [1.0, 10.46, 4.47], [8.12, 9.2, 9.27], [8.68, 0.7, 8.41], [1.36, 2.2, 3.9], [3.02, 4.18, 4.27], [5.45, 4.54, 1.76]], "Si": [[7.43, 8.78, 7.88], [3.58, 9.02, 6.47], [4.4, 1.1, 3.83], [9.38, 4.19, 7.75], [5.12, 6.82, 7.81], [6.27, 7.22, 3.41], [10.8, 2.88, 3.59], [2.57, 0.21, 8.01], [2.5, 2.8, 4.89], [1.38, 7.0, 6.03], [9.9, 5.55, 4.79], [3.21, 6.97, 10.33], [2.57, 2.13, 10.21], [9.53, 8.22, 6.02], [5.5, 1.86, 9.51], [1.88, 10.24, 3.05], [1.83, 5.21, 3.71], [1.74, 4.67, 0.55], [8.15, 3.01, 5.33], [8.33, 9.2, 3.28], [7.92, 2.15, 0.47], [1.06, 9.1, 9.92], [8.68, 6.73, 2.05], [6.52, 4.51, 8.67], [7.4, 0.67, 7.41], [0.94, 2.21, 7.29], [6.82, 5.15, 5.7], [0.84, 9.97, 5.96]]}}, "density": {"method": "The volume that VASP's r²SCAN+rVV10 gave after the learned potential's quench.", "known_error": "It was 4% from the measured density (root mean square) in 45 oxide glasses and dense films.", "g_per_cm3": 2.65}, "thermal_conductivity": {"method": "Calculated by the harmonic theory of Allen and Feldman, in r²SCAN+rVV10 without spin, by our plane-wave PAW DFT code. That relaxed the cell's atoms again at its volume, to 0.003 eV/Å, and found its force constants by perturbation theory, at 500 eV and Γ. They were interpolated to 4×4×4 wavevectors, with the long-ranged forces of the Born charges. A mode's diffusivity sums its couplings to the others by the heat flux, and we gave that sum's delta function a Gaussian's standard deviation of 1.5 meV, which is four spacings of the lower half of the modes. The modes have Bose–Einstein statistics, and the structure is frozen at every temperature. Anharmonicity, the long free paths of sound waves, any electrons' heat and a film's interfaces are left out.", "known_error": "It usually reads low, and it failed its check on films. For about 55 bulk oxide glasses at room temperature, it gave a median 0.8 of the measured value, and 0.65 to 1.1 for eight in ten. About a quarter of those were measured as diffusivities, which we multiplied by our own heat capacities. For 19 oxide and nitride films the median was 0.8 too, but that range was 0.5 to 1.6, and it predicted the changes between one laboratory's films no better than assuming none. In–Zn and In–Ga–Zn oxides read 0.45 to 0.75, and no oxide of Hf or Zr could be checked. Other temperatures are nearly unchecked, and the cold values can be much lower still, as Si₃N₄'s was at 100 K.", "at_300_k_w_per_m_k": 1.06, "along_x_y_and_z_at_300_k_w_per_m_k": [1.08, 1.08, 1.01], "by_temperature_w_per_m_k": {"100 K": 0.468, "150 K": 0.691, "200 K": 0.852, "250 K": 0.969, "300 K": 1.06, "400 K": 1.18, "500 K": 1.25, "600 K": 1.29}}, "dielectric_response": {"method": "Perturbation theory in r²SCAN+rVV10 by our DFT code, on a shifted 2×2×2 mesh, with the ions' part from the harmonic modes at Γ. One soft mode can dominate that part in a cell.", "known_error": "These weren't themselves checked against measurements. In 356 oxide cells both constants were a median 2% above those of a method in VASP, whose static constant erred by about 25% against measured oxides. That one was 1.6 to 1.8 times too high for five of nine films with much La or Zr, and only 0.4 to 0.6 of the four highest measured constants, those of Nb₂O₅, SrTa₂O₆, LaLuO₃ and a bismuth borate.", "electronic_dielectric_constant": 2.71, "static_dielectric_constant": 5.69, "mean_born_charges_e": {"Al": 2.78, "N": -2.08, "O": -1.76, "Si": 3.19}}, "run_times": ["r²SCAN+rVV10 relaxation, perturbation theory with a field and Allen–Feldman sums in our DFT code (102 atoms): 446 s on 16 vCPUs (AMD EPYC)."]}